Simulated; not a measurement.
{"material": "amorphous SiO₂/largely crystalline HfO₂ with an oxide layer of 50% Gd and 50% Sm, at 3.6×10¹⁴ cations/cm²", "family": "thinner and thicker dipole layers between amorphous silica and largely crystalline hafnia", "design": {"dopant": "Sm", "codopant": "Gd", "share": 50, "cations": 4}, "added_cations_1e14_per_cm2": {"Gd": 1.81, "Sm": 1.81}, "method": "Learned potentials made this structure. NEP89 quenched the two films, and PET-MAD relaxed them, and then, with every mass set to 25 u, melted the middle of the stack at 5000 K, held it at 3200 K for 4.5 ps, cooled it to 1400 K in 9 ps and then to 100 K, and relaxed it. r²SCAN in VASP at 420 eV (PAW, Γ point, dipole correction) then relaxed it for up to 12 steps, towards 0.12 eV/Å. Atoms tagged 0 stayed where the potentials put them, and those tagged 2 moved as one body. A threshold shift is the vacuum step of a blank, which is the same stack with a layer of HfO₂, less this stack's. The learned potential is poor for open 4f shells, so it melted Y in place of Gd, and only the DFT relaxation tells the two apart. There Gd is trivalent, with its 4f electrons held in the core, so their levels are left out of the gap. The learned potential is poor for open 4f shells, so it melted Y in place of Sm, and only the DFT relaxation tells the two apart. There Sm is trivalent, with its 4f electrons held in the core, so their levels are left out of the gap. Our DFT code has no PAW file of Eu, Gd or Yb with 4f in the core, so VASP calculated these cells. The undoped ones are our DFT code's. The blank's layer has as many cations as this one. What HSE06 adds to the blank is taken from a blank with eight. No cell was tested for whether bonds still join the silica to the hafnia.", "check_against_measurements": "At this dose the method failed its check. With La, Al and Y, mean shifts from the blank were 0.165 V off, where predicting no shift gives 0.166, though the three came out in the measured order. From the stack with no layer, which wasn't the check's zero, they were 0.05 V off. The measured values were interpolated or scaled from other doses, and the other elements and quantities are unchecked at this one. Measured with Gd alone, in other stacks: about −0.35 V from a cap of unknown dose, though +0.11 V without the gate's silicon overlayer (Caraveo-Frescas et al., Applied Physics Letters, 2012). No measured shift was compared for Sm.", "limits": "There is no silicon channel, gate metal or fixed charge, and the layer was put at the interface by hand. The potentials have no explicit long-range electrostatics. PET-MAD's energies favour large dipoles more than r²SCAN's do, so it probably exaggerates differences between layers. The slab's free faces can set its gap. The melt's height is fixed by an assumed volume for each oxide, which the added thickness mostly repeats.", "note": "This is one small glass. Its step scatters from glass to glass by 0.6 to 1.2 V, depending on the layer, so only the mean of many is a prediction. A state's shares are of its weight inside VASP's PAW spheres, and another division would give other shares.", "caution": "Some of these results are doubtful; see the notes after them.", "zero_of_the_shifts": "The blank only adds HfO₂ to HfO₂, which should shift nothing, yet its vacuum step lies 0.21 ± 0.05 V from that of the stack with no layer, for an unknown cause. So the zero of these shifts is unsure by about that much, and those from the blank were mostly more negative than the measured ones.", "threshold_shift_of_all_cells_V": {"mean": -0.301, "standard_error": 0.076, "cells": 128, "mean_from_the_stack_with_no_layer": -0.088}, "r2SCAN": {"vacuum_step_hafnia_less_silica_eV": -1.062, "slab_gap_eV": 4.004, "highest_filled_state_shares": {"O": 0.87, "Si": 0.0, "Hf": 0.01, "Sm": 0.12, "Gd": 0.01}, "lowest_empty_state_shares": {"O": 0.15, "Si": 0.0, "Hf": 0.85, "Sm": 0.0, "Gd": 0.0}, "threshold_shift_V": -0.251, "largest_force_left_eV_per_angstrom": 0.089, "dopants": {"Gd": {"effective_coordination_number": 4.38, "oxygen_bond_angstrom": 2.248, "share_of_its_oxygens_on_Si": 0.5, "share_of_its_oxygens_on_Hf": 0.7}, "Sm": {"effective_coordination_number": 4.67, "oxygen_bond_angstrom": 2.285, "share_of_its_oxygens_on_Si": 0.33, "share_of_its_oxygens_on_Hf": 0.56}}, "Si_O_Si_bridges": 43, "oxygens_on_one_Si": 10, "O_O_bonds": 0}, "structure_from_the_learned_potentials": {"cell_angstrom": [10.5, 10.5, 28.0], "elements": "O Si O Si O O O Si Si Si Si O O O O O O O Si O O O O O O O O Si Si O O O Si Si Si Si O O O O O Si O Si Si O O Si O O O Si Si Si O O Si O O O O O O O O O O Si Si O O Si O O O O Hf O Hf O Hf O O O O O O O Hf O O O O Hf O Hf Hf Hf Hf Hf O O O O O O O O Hf Hf O O O O O O O O Hf Hf O O Hf O Hf O O Hf O Hf O Hf O O Hf O Hf O Hf Hf O Hf O O O Sm O O Sm O Gd O O Gd", "tags": "1110001101110111100011001101110100101100111100011110000000010000010000011221121111111212211212212211222212111121112221121222222221121121221211221111111111", "positions_angstrom": [[8.118, 6.706, 12.203], [3.785, 4.401, 15.529], [6.392, 2.82, 9.882], [8.991, 2.382, 6.519], [5.299, 9.043, 7.418], [9.316, 6.219, 5.433], [5.324, 0.834, 16.958], [10.23, 5.295, 14.46], [4.609, 7.704, 8.001], [1.69, 2.289, 9.922], [5.944, 4.35, 10.308], [1.939, 9.691, 10.842], [9.418, 9.768, 7.78], [0.289, 2.132, 10.692], [6.988, 5.397, 9.695], [4.406, 9.586, 14.693], [4.428, 4.851, 9.889], [3.86, 3.095, 8.306], [1.38, 1.75, 6.878], [6.755, 5.609, 5.425], [3.93, 5.89, 15.026], [4.452, 7.7, 9.637], [10.026, 8.776, 5.432], [5.055, 3.831, 6.166], [4.462, 9.717, 11.284], [8.466, 1.091, 10.188], [8.08, 2.36, 7.873], [4.376, 8.038, 11.279], [9.657, 6.456, 11.757], [1.318, 9.296, 15.036], [10.437, 7.407, 7.63], [10.296, 5.415, 12.799], [5.292, 5.45, 6.099], [2.692, 6.386, 6.45], [3.321, 0.015, 10.442], [8.342, 5.941, 9.058], [5.697, 7.354, 11.972], [9.572, 5.868, 10.212], [0.071, 2.704, 6.791], [8.96, 0.892, 5.814], [1.94, 3.901, 9.785], [9.514, 1.401, 11.396], [0.009, 7.882, 12.209], [0.459, 9.236, 11.306], [9.948, 10.167, 6.282], [8.339, 5.241, 7.618], [8.464, 3.611, 5.6], [7.374, 1.667, 9.162], [9.781, 3.8, 14.724], [10.117, 10.451, 11.978], [2.886, 1.552, 10.785], [4.161, 2.634, 6.784], [5.199, 0.071, 7.933], [8.218, 5.172, 5.999], [0.951, 0.298, 6.28], [2.693, 2.35, 6.112], [10.4, 7.28, 6.0], [2.547, 5.174, 7.543], [3.906, 0.121, 8.911], [10.342, 8.75, 9.937], [8.208, 7.57, 8.899], [5.4, 6.366, 7.466], [3.919, 6.022, 5.416], [6.625, 0.3, 8.64], [1.715, 1.569, 8.441], [8.732, 2.204, 12.507], [4.995, 1.237, 6.807], [9.597, 8.398, 8.63], [3.162, 4.442, 8.871], [3.12, 7.67, 7.344], [1.366, 6.71, 5.598], [6.605, 6.187, 12.576], [0.132, 4.407, 17.17], [1.825, 9.65, 22.58], [1.826, 6.152, 22.584], [6.412, 2.318, 15.034], [4.046, 4.433, 18.505], [1.823, 2.65, 22.581], [6.672, 9.672, 17.189], [7.833, 0.886, 16.921], [3.971, 0.897, 18.469], [0.11, 7.973, 16.945], [2.835, 2.667, 18.674], [5.304, 6.065, 18.946], [4.989, 4.066, 16.682], [4.23, 4.403, 20.571], [0.991, 6.166, 15.063], [9.48, 4.408, 20.57], [2.976, 7.901, 22.156], [5.689, 7.771, 16.928], [0.177, 9.698, 18.866], [9.483, 7.9, 20.571], [3.168, 7.604, 12.217], [2.972, 0.901, 22.153], [6.751, 0.903, 20.767], [1.374, 6.188, 17.202], [0.39, 9.65, 21.051], [5.641, 6.152, 21.055], [4.165, 7.783, 18.373], [9.352, 8.0, 18.52], [9.476, 0.907, 20.568], [1.505, 4.403, 20.766], [9.516, 9.654, 22.519], [9.514, 2.655, 22.521], [8.149, 6.441, 18.023], [9.518, 6.152, 22.526], [7.638, 4.453, 16.658], [0.169, 0.932, 16.935], [1.516, 9.717, 17.045], [9.065, 4.573, 18.358], [6.755, 4.404, 20.765], [2.564, 4.393, 16.736], [0.166, 2.534, 18.942], [2.826, 6.104, 18.631], [4.226, 0.902, 20.571], [7.077, 6.152, 22.584], [4.267, 9.653, 22.528], [6.254, 4.657, 11.937], [6.649, 2.642, 17.072], [8.222, 0.903, 22.152], [5.423, 9.599, 18.873], [4.267, 6.15, 22.524], [8.226, 7.901, 22.155], [1.51, 7.902, 20.765], [2.972, 4.4, 22.155], [7.074, 2.654, 22.582], [6.757, 7.901, 20.767], [5.637, 2.653, 21.054], [7.076, 9.651, 22.581], [9.26, 0.933, 18.415], [2.941, 9.65, 18.533], [5.638, 9.651, 21.056], [8.169, 2.762, 18.535], [8.095, 9.579, 18.626], [0.387, 2.653, 21.052], [6.62, 5.845, 14.165], [8.224, 4.403, 22.154], [1.501, 0.902, 20.764], [1.329, 2.642, 17.315], [0.389, 6.153, 21.055], [5.418, 2.68, 18.863], [7.194, 6.476, 16.111], [4.232, 7.908, 20.574], [4.264, 2.652, 22.523], [2.702, 7.832, 16.83], [4.389, 1.147, 14.961], [2.688, 1.019, 16.716], [9.018, 6.314, 15.009], [3.168, 7.884, 14.432], [3.508, 3.133, 14.621], [7.79, 3.465, 13.904], [0.087, 6.244, 18.913], [7.984, 8.466, 16.032], [9.929, 8.31, 14.837]]}, "structure_after_r2SCAN": {"cell_angstrom": [10.5, 10.5, 28.0], "elements": "O Si O Si O O O Si Si Si Si O O O O O O O Si O O O O O O O O Si Si O O O Si Si Si Si O O O O O Si O Si Si O O Si O O O Si Si Si O O Si O O O O O O O O O O Si Si O O Si O O O O Hf O Hf O Hf O O O O O O O Hf O O O O Hf O Hf Hf Hf Hf Hf O O O O O O O O Hf Hf O O O O O O O O Hf Hf O O Hf O Hf O O Hf O Hf O Hf O O Hf O Hf O Hf Hf O Hf O O O Sm O O Sm O Gd O O Gd", "tags": "1110001101110111100011001101110100101100111100011110000000010000010000011221121111111212211212212211222212111121112221121222222221121121221211221111111111", "positions_angstrom": [[8.203, 6.616, 12.117], [3.879, 4.043, 15.23], [6.406, 2.802, 9.861], [8.991, 2.382, 6.519], [5.299, 9.043, 7.418], [9.316, 6.219, 5.433], [5.461, 0.545, 16.671], [10.47, 5.008, 14.25], [4.609, 7.704, 8.001], [1.714, 2.276, 9.929], [5.947, 4.328, 10.277], [1.973, 9.689, 10.844], [9.418, 9.768, 7.78], [0.332, 2.065, 10.708], [6.995, 5.392, 9.691], [4.757, 9.198, 14.547], [4.441, 4.858, 9.858], [3.86, 3.095, 8.306], [1.38, 1.75, 6.878], [6.755, 5.609, 5.425], [4.102, 5.514, 14.721], [4.54, 7.712, 9.607], [10.026, 8.776, 5.432], [5.055, 3.831, 6.166], [4.485, 9.7, 11.294], [8.517, 1.042, 10.128], [8.08, 2.36, 7.873], [4.446, 8.012, 11.217], [9.738, 6.35, 11.651], [1.461, 9.027, 14.8], [10.437, 7.407, 7.63], [10.409, 5.253, 12.598], [5.292, 5.45, 6.099], [2.692, 6.386, 6.45], [3.344, 0.006, 10.443], [8.342, 5.941, 9.058], [5.763, 7.35, 11.951], [9.629, 5.818, 10.105], [0.071, 2.704, 6.791], [8.96, 0.892, 5.814], [1.95, 3.89, 9.792], [9.544, 1.319, 11.361], [0.077, 7.774, 12.125], [0.508, 9.178, 11.278], [9.948, 10.167, 6.282], [8.339, 5.241, 7.618], [8.464, 3.611, 5.6], [7.395, 1.648, 9.157], [10.164, 3.473, 14.465], [10.121, 10.359, 11.942], [2.93, 1.55, 10.78], [4.161, 2.634, 6.784], [5.199, 0.071, 7.933], [8.218, 5.172, 5.999], [0.951, 0.298, 6.28], [2.693, 2.35, 6.112], [10.4, 7.28, 6.0], [2.547, 5.174, 7.543], [3.906, 0.121, 8.911], [10.424, 8.707, 9.893], [8.208, 7.57, 8.899], [5.4, 6.366, 7.466], [3.919, 6.022, 5.416], [6.625, 0.3, 8.64], [1.715, 1.569, 8.441], [8.732, 2.124, 12.435], [4.995, 1.237, 6.807], [9.597, 8.398, 8.63], [3.162, 4.442, 8.871], [3.12, 7.67, 7.344], [1.366, 6.71, 5.598], [6.67, 6.144, 12.496], [0.278, 4.116, 16.897], [1.946, 9.329, 22.239], [1.947, 5.832, 22.243], [6.597, 2.061, 14.778], [4.161, 4.11, 18.189], [1.944, 2.329, 22.24], [6.771, 9.373, 16.921], [7.952, 0.553, 16.627], [4.08, 0.615, 18.145], [0.274, 7.655, 16.68], [2.94, 2.369, 18.349], [5.434, 5.725, 18.601], [5.076, 3.652, 16.375], [4.351, 4.082, 20.23], [1.191, 5.933, 14.822], [9.6, 4.087, 20.228], [3.097, 7.58, 21.815], [5.824, 7.464, 16.682], [0.287, 9.379, 18.547], [9.604, 7.579, 20.23], [3.179, 7.465, 11.98], [3.093, 0.58, 21.812], [6.872, 0.582, 20.426], [1.505, 5.888, 16.966], [0.511, 9.33, 20.71], [5.762, 5.831, 20.714], [4.284, 7.469, 18.088], [9.443, 7.699, 18.186], [9.597, 0.586, 20.227], [1.626, 4.082, 20.425], [9.637, 9.334, 22.178], [9.635, 2.334, 22.179], [8.286, 6.065, 17.836], [9.639, 5.831, 22.185], [7.773, 4.111, 16.344], [0.289, 0.619, 16.634], [1.64, 9.428, 16.792], [9.223, 4.218, 18.082], [6.876, 4.083, 20.424], [2.681, 4.101, 16.442], [0.279, 2.232, 18.605], [2.959, 5.775, 18.357], [4.347, 0.581, 20.229], [7.198, 5.831, 22.242], [4.388, 9.332, 22.187], [6.25, 4.635, 11.89], [6.769, 2.304, 16.806], [8.342, 0.582, 21.811], [5.539, 9.295, 18.56], [4.388, 5.829, 22.183], [8.347, 7.58, 21.814], [1.631, 7.581, 20.424], [3.093, 4.079, 21.814], [7.195, 2.333, 22.241], [6.878, 7.58, 20.425], [5.758, 2.332, 20.713], [7.197, 9.33, 22.24], [9.383, 0.611, 18.1], [3.074, 9.363, 18.244], [5.759, 9.33, 20.714], [8.297, 2.43, 18.224], [8.207, 9.283, 18.355], [0.508, 2.332, 20.71], [6.72, 5.809, 14.072], [8.345, 4.082, 21.813], [1.622, 0.581, 20.423], [1.452, 2.332, 16.978], [0.51, 5.832, 20.714], [5.531, 2.362, 18.565], [7.327, 6.193, 15.989], [4.353, 7.587, 20.232], [4.385, 2.331, 22.182], [2.832, 7.525, 16.609], [4.604, 0.84, 14.556], [2.809, 0.709, 16.432], [9.179, 5.906, 14.83], [3.345, 7.565, 14.239], [3.522, 2.818, 14.293], [7.977, 3.442, 13.894], [0.218, 5.946, 18.611], [8.195, 8.097, 15.956], [10.063, 8.011, 14.592]]}, "notes_on_the_results": {"known_limit": "Where our DFT code holds a lanthanide's 4f shell in the core, it uses pslibrary's PAW files with an added f projector. That projector was set by agreement with VASP, so a repeat in VASP isn't wholly independent. "}, "run_times": ["melt and quench of 2 cells with the learned potential PET-MAD, 64 runs (154 atoms): 2,703 to 4,880 s each on 4 vCPUs (AMD EPYC).", "r²SCAN relaxation in VASP, 128 runs (154 atoms): 825 to 3,685 s each on 16 vCPUs (AMD EPYC, Intel Xeon).", "HSE06 single point in VASP, 4 runs (154 atoms): 1,452 to 1,565 s each on 16 vCPUs (AMD EPYC)."]}